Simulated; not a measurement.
{"formula": "CsNa2InBr6", "space_group": "R3", "property": "effective masses", "method": {"name": "r²SCAN+rVV10 without spin–orbit coupling or phonons, as the bare bands' conductivity masses, averaged over each edge's carriers at 300 K", "program": "The DFT code and BoltzTraP2 26.3.1", "known_error": "We have no test on bands as narrow as its holes', whose masses depend strongly on the functional, and whose real carriers often hop as small polarons, while in our tests the electrons' masses of 12 semiconductors were 8% off HSE06's."}, "notes": ["A carrier's mass is the harmonic mean over directions.", "The distance to the next band is the least at one k-point, among the states within 0.1 eV of the edge.", "Spin–orbit coupling on its heavy atoms can change the masses markedly.", "Spin–orbit coupling splits a degenerate valence top, and can make the holes' density-of-states mass lighter.", "Coordinates of k are in the reciprocal axes of the conventional cell.", "The remaining notes are on the crystal's structure and ground state.", "The gap of a halide in r²SCAN+rVV10 is typically 25 to 35% too narrow, by our tests."], "values": {"electron_mass_mₑ": 0.82, "electron_masses_by_direction_mₑ": {"in the ab plane": 0.7, "along c": 1.2}, "electron_density_of_states_mass_mₑ": 0.75, "effective_density_of_conduction_states_at_300_K_per_cm3": 1.6e+19, "conduction_bottom_at": "Γ", "distance_to_the_next_conduction_band_eV": 2.49, "hole_mass_mₑ": 5.3, "hole_masses_by_direction_mₑ": {"in the ab plane": 4.2, "along c": 10}, "hole_density_of_states_mass_mₑ": 13, "effective_density_of_valence_states_at_300_K_per_cm3": 1.2e+21, "valence_top_at": "zone-boundary point k = (0, 0, 1.5)", "distance_to_the_next_valence_band_eV": 0.0}, "structure": {"cell": {"a": 7.434, "c": 20.443}, "sites": [["Cs", "3a", 0, 0, 0], ["Na", "3a", 0, 0, 0.2081], ["Na", "3a", 0, 0, 0.7348], ["In", "3a", 0, 0, 0.5466], ["Br", "9b", 0.0122, 0.3097, 0.473], ["Br", "9b", 0.1231, 0.7776, 0.2967]], "relaxed_in": "r²SCAN+rVV10", "starting_structure": "a calculated one from the Alexandria database"}, "ground_state": {"method": "r²SCAN+rVV10", "program": "dft", "energy_above_hull_meV_per_atom": 67, "magnetic_order": "none"}, "notes_on_the_results": {"notes": ["Two bands meet at the valence top, to within 5 meV."]}, "run_times": {"this_property": ["r²SCAN+rVV10 single point with band energies, 2 runs (10 atoms, 3×3×3 k-mesh): 13 s (bands at 1 k-point) and 37 s (bands at 35 k-points) on 4 vCPUs (Intel Xeon).", "r²SCAN+rVV10 single point with band energies, 4 runs (10 atoms, 3×3×3 k-mesh): from 19 s (bands at 260 k-points) to 29 s (bands at 320 k-points) on 16 vCPUs (Intel Xeon), summing to 1.7 min.", "BoltzTraP2, band interpolation and Boltzmann transport (10 atoms, 8 bands, 535 irreducible k-points): 6 s on 4 vCPUs (AMD EPYC).", "Together these used 30 vCPU-minutes."]}}